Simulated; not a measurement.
{"formula": "CaGa2Te4", "space_group": "Cccm", "property": "orbital make-up of the electronic states", "method": {"name": "r²SCAN+rVV10, with Löwdin's projections of the states", "program": "our DFT code", "known_error": "In our tests on 61 crystals, our DFT code and VASP agreed within 0.05 eV on a centre and 1 point on a share nine times in ten, but another choice of orbitals often changes a share by 10 to 60% of itself, and typically moves a centre by 0.1 eV, or by 0.3 for an early metal's d and 0.7 for a metal's p."}, "notes": ["Our DFT code projects the states on free atoms' orbitals, made orthogonal by Löwdin's method, and our own script averages over energy, so counts and shares are approximate.", "A shell's centre is the mean energy of the middle 80% of its filled states, over all its element's atoms, and its marks are the means around their 10% and 90% points. Its count includes its share of the bonds, so a formally empty shell has one too.", "Energies are from the valence-band top, and states are counted down to −17 eV. A shell may have gaps between its marks, so its centre is a mean and needn't be a level. Weight in a distant band can pull a mark far out, and the centre too.", "The shares of the highest filled and the lowest empty state are means over any states that are degenerate with them. Those within 0.3 eV can differ, since a flatter band nearby can outweigh that state.", "The rest of the states lies in shells that aren't named, such as most elements' outer s, or in no orbital, as between the atoms. Most metals' empty p shells aren't projected on, so their neighbours' counts and shares take in part of that weight.", "The empty d shell of Ca is projected on for the shares, and not for the counts.", "The d shell of Ca is wide enough to take in part of the neighbours' states, so its weight in the filled states can be too high.", "These states are calculated without spin–orbit coupling, which would split Te 5p.", "The remaining notes are on the crystal's structure and ground state.", "Without spin–orbit coupling, a narrow gap in r²SCAN+rVV10 of a compound of Sb, Te, Hg or Tl can be too wide as well as too narrow."], "structure": {"cell": {"a": 6.717, "b": 11.368, "c": 11.401}, "sites": [["Ca", "4a", 0, 0, 0.25], ["Ga", "8l", 0.0018, 0.2611, 0], ["Te", "8k", 0.25, 0.25, 0.1786], ["Te", "8l", 0.2323, 0.9277, 0]], "relaxed_in": "r²SCAN+rVV10", "starting_structure": "a calculated one, made by putting other elements into a structure from the Materials Project or the Crystallography Open Database and relaxing it with the learned potential PET-OMat"}, "values": {"filled_shells": {"Ga 4s": {"electrons_per_atom": 1.2, "centre_eV": -6.67, "lower_mark_eV": -11.8, "upper_mark_eV": -3.5}, "Ga 4p": {"electrons_per_atom": 1.9, "centre_eV": null, "lower_mark_eV": null, "upper_mark_eV": -1.3}, "Te 5s": {"electrons_per_atom": 1.7, "centre_eV": -10.62, "lower_mark_eV": -11.9, "upper_mark_eV": -6.3}, "Te 5p": {"electrons_per_atom": 4.5, "centre_eV": -2.13, "lower_mark_eV": -5.0, "upper_mark_eV": -0.7}}, "shares_within_0.3_eV_of_the_valence_band_top_percent": {"Te 5p": 90, "Ga 4p": 5, "Ca 3d": 3, "Te 5s": 1, "the rest": 1}, "shares_within_0.3_eV_of_the_conduction_band_bottom_percent": {"Ga 4s": 42, "Te 5p": 40, "Ca 3d": 9, "Ga 4p": 3, "the rest": 5}, "shares_of_the_highest_filled_state_percent": {"Te 5p": 92, "Ga 4p": 3, "Ca 3d": 3, "Te 5s": 1, "the rest": 1}, "shares_of_the_lowest_empty_state_percent": {"Ga 4s": 45, "Te 5p": 39, "Ca 3d": 10, "Ga 4p": 1, "the rest": 5}}, "ground_state": {"method": "r²SCAN+rVV10", "program": "our DFT code", "energy_above_hull_meV_per_atom": 22, "magnetic_order": "none"}, "notes_on_the_results": {"notes": ["Part of Ga 4p lies far down, among the s bands, which pull its lower mark down to −11.1 eV, and can pull its centre too, which comes out at −4.92 eV, so neither is given as a value."]}, "run_times": {"this_property": ["Our DFT code, r²SCAN+rVV10 single point with density of states, 2 runs (14 atoms, 75 k-points, 500-point k-mesh for the density of states): 32 to 35 s each on 16 vCPUs (AMD EPYC).", "Of these, the runs added for the analysis of the shells (methods run: r²SCAN+rVV10) used 9.3 vCPU-minutes.", "Of these, the runs added for the analysis of the band edges (methods run: r²SCAN+rVV10) used 8.5 vCPU-minutes.", "A calculation may also rest on runs that weren't added for it."]}}